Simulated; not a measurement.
{"formula": "Pd8Cu2Sn", "space_group": "C2/m", "property": "orbital make-up of the electronic states", "method": {"name": "r²SCAN, with Löwdin's projections of the states", "program": "our DFT code", "known_error": "In our tests on 61 crystals, our DFT code and VASP agreed within 0.05 eV on a centre and 1 point on a share nine times in ten, but another choice of orbitals often changes a share by 10 to 60% of itself, and typically moves a centre by 0.1 eV, or by 0.3 for an early metal's d and 0.7 for a metal's p."}, "notes": ["Our DFT code projects the states on free atoms' orbitals, made orthogonal by Löwdin's method, and our own script averages over energy, so counts and shares are approximate.", "A shell's centre is the mean energy of the middle 80% of its filled states, over all its element's atoms, and its marks are the means around their 10% and 90% points. Its count includes its share of the bonds, so a formally empty shell has one too.", "Energies are from the Fermi level, and states are counted down to −12 eV, or −17 for Sn 5s and Sn 5p. A shell may have gaps between its marks, so its centre is a mean and needn't be a level. Weight in a distant band can pull a mark far out, and the centre too.", "Densities of states are of both spins, and are converged to about 5%, except beside narrow peaks and in dips. Those at the Fermi level are averaged over about 0.1 eV, so beside a steep edge they take in its tail.", "The rest of the states lies in shells that aren't named, such as most elements' outer s, or in no orbital, as between the atoms. Most metals' empty p shells aren't projected on, so their neighbours' counts and shares take in part of that weight.", "These states are calculated without spin–orbit coupling, which would split Sn 5p."], "values": {"filled_shells": {"Pd 4d": {"electrons_per_atom": 9.4, "centre_eV": -2.58, "lower_mark_eV": -4.6, "upper_mark_eV": -0.6}, "Cu 3d": {"electrons_per_atom": 9.8, "centre_eV": -2.02, "lower_mark_eV": -3.6, "upper_mark_eV": -0.8}, "Sn 5s": {"electrons_per_atom": 1.3, "centre_eV": -8.25, "lower_mark_eV": -9.4, "upper_mark_eV": -2.3}, "Sn 5p": {"electrons_per_atom": 2.4, "centre_eV": -4.23, "lower_mark_eV": -5.8, "upper_mark_eV": -1.4}}, "states_at_the_fermi_level_per_eV_per_atom": 0.61, "mean_states_per_eV_per_atom_in_ranges_from_the_fermi_level": {"−1.5 to 0 eV": 1.74, "−0.3 to 0 eV": 1.01, "0 to 0.3 eV": 0.41, "0 to 1.5 eV": 0.33}, "shares_at_the_fermi_level_percent": {"Pd 4d": 78, "Cu 3d": 6, "Sn 5p": 4, "Sn 5s": 1, "the rest": 11}, "states_at_the_fermi_level_per_eV_per_atom_of_its_element": {"Pd 4d": 0.65, "Cu 3d": 0.2, "Sn 5s": 0.087, "Sn 5p": 0.24}}, "structure": {"cell": {"a": 13.833, "b": 3.975, "c": 6.146, "beta": 106.32}, "sites": [["Pd", "4i", 0.0977, 0, 0.4622], ["Pd", "4i", 0.1829, 0, 0.9173], ["Pd", "4i", 0.3563, 0, 0.8004], ["Pd", "4i", 0.4527, 0, 0.2721], ["Cu", "4i", 0.2733, 0, 0.3617], ["Sn", "2a", 0, 0, 0]], "relaxed_in": "r²SCAN", "starting_structure": "a calculated one from the Alexandria database"}, "ground_state": {"method": "r²SCAN", "program": "our DFT code", "energy_above_hull_meV_per_atom": 13, "magnetic_order": "none"}, "notes_on_the_results": {"notes": ["Within 1.5 eV of the Fermi level the density of states, per eV and atom and averaged over about 0.1 eV, is highest (2.23) at the lower end of that range. Within 1.5 eV of the Fermi level it is lowest (0.28) at +0.65 eV."]}, "run_times": {"this_property": ["Our DFT code, r²SCAN single point with density of states (11 atoms, 486 k-points, 3,179-point k-mesh for the density of states): 99 s on 16 vCPUs (AMD EPYC)."]}}